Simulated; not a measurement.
{"formula": "Ag6Zn2Ga3", "space_group": "R-3m", "property": "Bader charges", "method": {"name": "r²SCAN, with Bader's analysis of the density", "program": "our DFT code", "known_error": "In our tests on over 100 crystals, our DFT code's and VASP's mean charges of an element differed by 0.01 e in the median, and by about 0.3 e at most, in perchlorates, where our DFT code's match a calculation with all the electrons."}, "notes": ["Sites are numbered by element in the order of the structure's list, and are given only where an element's atoms differ by 0.05 e or more.", "A Bader charge is not an oxidation state: in a salt it's usually smaller, and in an alloy it also counts how the atoms share the space.", "Our own script averages the atoms' charges, and gives any maximum of the density on a bond between two like atoms of a non-metal or metalloid to those atoms.", "Electrons between the atoms, as in an electride, count as an atom's unless the density has a maximum there."], "structure": {"cell": {"a": 2.919, "c": 74.188}, "sites": [["Ag", "6c", 0, 0, 0.0921], ["Ag", "6c", 0, 0, 0.1827], ["Ag", "6c", 0, 0, 0.364], ["Zn", "6c", 0, 0, 0.4548], ["Ga", "3a", 0, 0, 0], ["Ga", "6c", 0, 0, 0.272]], "relaxed_in": "r²SCAN", "starting_structure": "a calculated one from the Alexandria database"}, "values": {"mean_charges_e": {"Ag": -0.13, "Zn": 0.21, "Ga": 0.12}, "charges_of_unlike_sites_e": {"Ag1": -0.16, "Ag2": -0.11, "Ag3": -0.13}, "mean_basin_volumes_Å3": {"Ag": 17.6, "Zn": 14.3, "Ga": 16.1}}, "ground_state": {"method": "r²SCAN", "program": "our DFT code", "energy_above_hull_meV_per_atom": 56, "magnetic_order": "none"}, "run_times": {"this_property": ["Our DFT code, r²SCAN single point with Bader charges (11 atoms, 625 k-points): 73 s on 4 vCPUs (Intel Xeon)."]}}